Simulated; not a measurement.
{"material": "amorphous Si₃₆C₂₆N₂₆H₁₂ at 2.905 g/cm³", "family": "covalent amorphous films", "design": {"base": "Si", "second": "C", "second_percent": 26, "third": "N", "third_percent": 26, "fourth": "H", "fourth_percent": 12, "packing": 105}, "nominal_atomic_percent": {"C": 26.0, "H": 12.0, "N": 26.0, "Si": 36.0}, "method": "Learned potentials (NEPs) cooled 6 melts of about 110 atoms (starting temperature 4000 K) at 8.8 to 35 K/ps, at the design's density. Of several coolings of each, the amorphous one of lowest energy was annealed by the learned potential PET-MAD. The amorphous ones were 6 from NEP89. r²SCAN+rVV10 then relaxed each glass's atoms at 0 K. Springs hindered gas molecules from forming while it was hot, and where there is Si they also hinder any O from bonding to C or H. The density is an input. So fast a quench leaves far more dangling bonds than a real film has, and the composition may really crystallise or unmix. VASP then calculated the cells in r²SCAN+rVV10 at one k-point, without spin. A cell counts as relaxed if no force is over 0.15 eV/Å. A learned potential proposes how the ions follow a strain or a field, and directions in which it slides are pinned. That can leave one cell's modulus a fifth too high. The moduli are Voigt's averages, an upper bound. Neighbours are counted within 0.4 Å of the sum of their covalent radii but not across four-membered rings, and their means are over the atoms other than hydrogen. The mean bond length averages each kind of bond's median, and leaves out bonds to hydrogen. The formation energy is from the elements' crystals and molecules, whose runs had their own cutoff and k-meshes, with no correction. The electrons' responses are plain r²SCAN's. The spectrum is of independent electrons on a finer mesh, with the empty bands raised by HSE06's shift. The index is at 633 nm, from ε∞ in a finite field, with that spectrum's dispersion. A defect's absorption can pull a cell's index below √ε∞.", "check_against_measurements": {"summary": "Against measurements on deposited films, at their measured densities, this method's mean error, and its root-mean-square error in a change, were: Young's modulus 15% high and 31% (9 cases, and 4 with no value); index 31% high and 76% (10 cases, and 7 with no value); dielectric constant κ 4% low and 23% (13 cases, and 1 with no value). Over amorphous materials of all sorts, they were 1% high and 2% for 50 bond lengths, and 1% high and 13% for 53 coordination numbers. The index did no better than predicting no change. No formation energy or thermal conductivity was compared.", "properties": {"Young's modulus": {"bar": "missed, with an error in a change of 31%, against a bar of 22% and 143% for predicting no change", "least_change_taken_as_resolved": "37%"}, "dielectric constant κ": {"bar": "missed, with an error in a change of 23%, against a bar of 15% and 40% for predicting no change", "least_change_taken_as_resolved": "27%"}, "mean bond length": {"bar": "missed, with an error in a change of 2.7% among films, against a bar of 2% and 22% for predicting no change", "least_change_taken_as_resolved": "4%"}, "mean coordination number": {"bar": "missed, with an error in a change of 13% (15% among films), against a bar of 10% and 69% for predicting no change", "least_change_taken_as_resolved": "17%"}}, "failed": {"refractive index": "an error in a change of 76%, against a bar of 3.5% and 18% for predicting no change"}}, "density_g_per_cm3": {"mean": 2.905, "standard_error": 0.0, "cells": 6}, "youngs_modulus_gpa": {"mean": 279.113, "standard_error": 3.255, "cells": 6}, "refractive_index": {"mean": 2.472, "standard_error": 0.04, "cells": 2}, "static_dielectric_constant": {"mean": 9.796, "standard_error": 0.07, "cells": 2}, "mean_coordination": {"mean": 3.674, "standard_error": 0.011, "cells": 6}, "mean_bond_length_angstrom": {"mean": 1.787, "standard_error": 0.003, "cells": 6}, "formation_energy_ev_per_atom": {"mean": -0.373, "standard_error": 0.014, "cells": 6}, "pressure_gpa": {"mean": 1.795, "standard_error": 0.734, "cells": 6}, "reuss_lower_bound_on_youngs_modulus_gpa": 275.991, "neighbours": {"C": {"C": {"number": 1.041, "median_distance_angstrom": 1.532}, "H": {"number": 0.386, "median_distance_angstrom": 1.097}, "N": {"number": 0.023, "median_distance_angstrom": 1.469}, "Si": {"number": 2.322, "median_distance_angstrom": 1.874}}, "H": {"C": {"number": 0.835, "median_distance_angstrom": 1.097}, "N": {"number": 0.025, "median_distance_angstrom": 1.02}, "Si": {"number": 0.165, "median_distance_angstrom": 1.481}}, "N": {"C": {"number": 0.023, "median_distance_angstrom": 1.469}, "Si": {"number": 3.029, "median_distance_angstrom": 1.75}}, "Si": {"C": {"number": 1.675, "median_distance_angstrom": 1.874}, "H": {"number": 0.055, "median_distance_angstrom": 1.481}, "N": {"number": 2.186, "median_distance_angstrom": 1.75}, "Si": {"number": 0.127, "median_distance_angstrom": 2.355}}}, "notes_on_the_results": {"remarks": ["Cell 1 gave no response to a field. Its gap in r²SCAN is under 0.25 eV, which is too narrow for a finite field.", "Cell 2 gave no response to a field. Its gap in r²SCAN is under 0.25 eV, which is too narrow for a finite field.", "HSE06's highest filled and lowest empty levels at Γ, which may be a defect's, lie 0.11, 0.40, 1.59, 1.53 eV apart in the cells. It puts the six levels on each side of the gap 0.63 eV further apart, on average, than r²SCAN does.", "The cells' own indices are 2.432, 2.513.", "These cells' mean spectrum absorbs at the index's wavelength (α is about 10,000 cm⁻¹), so that figure is the real part."]}, "run_times": ["melt and quenches on learned NEPs in LAMMPS, and an anneal on PET-MAD-S 1.6, 6 runs (105 to 111 atoms): 3,077 to 5,247 s each on 4 vCPUs (AMD EPYC, Intel Xeon).", "r²SCAN+rVV10 relaxation in VASP, 6 runs (105 to 111 atoms): 258 to 2,140 s each on 16 vCPUs (AMD EPYC, Intel Xeon).", "r²SCAN response to a field in VASP, with no result, 2 runs: 71 to 163 s each on 16 vCPUs (AMD EPYC).", "r²SCAN+rVV10 elastic constants in VASP, 6 runs (105 to 111 atoms): 693 to 1,879 s each on 16 vCPUs (AMD EPYC).", "HSE06 levels in VASP, 4 runs (109 to 111 atoms): 90 to 592 s each on 16 vCPUs (AMD EPYC, Intel Xeon).", "r²SCAN optical spectrum in VASP, 4 runs (109 to 111 atoms): 359 to 468 s each on 16 vCPUs (AMD EPYC, Intel Xeon).", "r²SCAN response to a field in VASP, 2 runs (109 to 111 atoms): 831 to 1,245 s each on 16 vCPUs (AMD EPYC).", "r²SCAN+rVV10 force constants in VASP, 2 runs (109 to 111 atoms): 754 to 995 s each on 16 vCPUs (AMD EPYC)."]}